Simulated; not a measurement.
{"formula": "InSbS4", "space_group": "P2/m", "property": "large polarons", "method": {"name": "r²SCAN+rVV10, by Fröhlich's model and Feynman's solution of it, from the band masses, the Born charges and the vibrations at Γ, with the response to a field in r²SCAN", "program": "dft", "known_error": "In our tests on six simple semiconductors and halides, the electrons' coupling lay within 20% of the value that follows from measurements in five (listed by Devreese, arXiv:cond-mat/0004497) and was half of it in CuCl (whose measured phonon we took from memory), and holes, edges of d or f bands and compounds of Pb, Bi or Po weren't tested."}, "notes": ["Spin–orbit coupling is left out. Where an edge is made of the levels of In or Sb, other than s levels, it can change that carrier's mass severalfold, and the other values change with the mass.", "Masses are in electron masses, at the polar phonons' energy from each band edge, and α is the Fröhlich coupling. The model leaves out short-range forces, which can trap a carrier whatever its α.", "Here k is in the reciprocal vectors of the cell that is given.", "The remaining notes are on the crystal's structure and ground state.", "Without spin–orbit coupling, a narrow gap in r²SCAN+rVV10 of a compound of Sb, Te, Hg or Tl can be too wide as well as too narrow."], "caution": "Some of these results are doubtful; see the notes after them.", "structure": {"cell": {"a": 6.381, "b": 3.666, "c": 5.909, "beta": 89.8}, "sites": [["In", "1a", 0, 0, 0], ["Sb", "1e", 0.5, 0.5, 0], ["S", "2m", 0.3423, 0, 0.251], ["S", "2n", 0.1817, 0.5, 0.7544]], "relaxed_in": "r²SCAN+rVV10", "starting_structure": "a calculated one from the Alexandria database"}, "values": {"electron_frohlich_coupling": 0.862, "electron_polaron_binding_meV": 30, "electron_polaron_mass_m_e": 0.65, "hole_frohlich_coupling": 1.16, "hole_polaron_binding_meV": 41, "hole_polaron_mass_m_e": 1.1, "mean_longitudinal_polar_phonon_meV": 35}, "ground_state": {"method": "r²SCAN+rVV10", "program": "dft", "energy_above_hull_meV_per_atom": 66, "magnetic_order": "none"}, "notes_on_the_results": {"notes": ["ε∞ is 7.62 and ε₀ is 14.4, and 1/ε∞ − 1/ε₀, as a mean over directions, is 0.0577. The longitudinal polar modes that screen most lie between 30 and 42 meV.", "Electrons, at a point near k = (0.46, 0.5, −0.38): the conductivity mass is 0.55, and α uses ⟨√m⟩² = 0.58. Summed over the polar modes, α is 0.86, and with a mean phonon of 34 meV the length √(ħ/2mω) is 13.8 Å. The polaron is bound by 30.1 meV, and its mass is 0.65.", "Holes, at the zone-boundary point k = (0.5, 0, 0): the conductivity mass is 0.78, and α uses ⟨√m⟩² = 1.1. Summed over the polar modes, α is 1.16, and with a mean phonon of 34 meV the length √(ħ/2mω) is 10.0 Å. The polaron is bound by 40.5 meV, and its mass is 1.1. With the band's anisotropy, the coupling is taken to add to the polaron's mass as α = 1.75 would in a round band. By direction and band, the masses run from about 0.32 to 3.9 or more, so one mass stands for them only roughly.", "With so narrow a calculated gap, ε∞ and a light band's mass can be far off, and the polarons' values with them."]}, "run_times": {"this_property": ["r²SCAN+rVV10 finite-difference Γ-point phonons with their ground state (6 atoms, 168 k-points): 94 s on 4 vCPUs (Intel Xeon Platinum 8488C).", "r²SCAN DFPT permittivity and Born charges with their ground state (6 atoms, 168 k-points, further k-points of its own for the field's response): 3.1 min on 4 vCPUs (Intel Xeon).", "r²SCAN+rVV10 single point with band energies (6 atoms, 168 k-points, bands at 197 k-points): 7 s on 16 vCPUs (AMD EPYC).", "r²SCAN+rVV10 single point with band energies, 3 runs (6 atoms, 168 k-points): from 8 s (bands at 1 k-point) to 12 s (bands at 105 k-points) on 4 vCPUs (AMD EPYC), summing to 29 s.", "Together these used 22 vCPU-minutes."]}}